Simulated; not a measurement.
{"formula": "Na2TlTaO4", "space_group": "I-42m", "property": "refractive index and optical absorption", "method": {"name": "r²SCAN by independent particles, moved to HSE06's gap, without excitons, local fields, phonons or spin–orbit coupling", "program": "dft", "known_error": "In our tests on 54 crystals with direct gaps over 1.2 eV, it missed the refractive index measured below the gap by 3% on average, while Abbe numbers were about a quarter too high, and absorption near the edge was often only half the measured."}, "notes": ["The onsets share the error of HSE06's gap. In our tests on 35 oxides of early transition metals to which it gave over 4 eV, HSE06's gap was always wider than the measured one, mostly an edge of absorption, by 1.0 eV on average.", "Coordinates of k are in the reciprocal axes of the conventional cell.", "The remaining notes are on the crystal's structure and ground state.", "In a wide-gap oxide of Ti, V, Nb, Ta, Mo or W, the gap in r²SCAN is typically 0 to 15% below the measured edge of absorption, by our tests.", "With spin–orbit coupling a gap in r²SCAN is usually too narrow, so it needn't be nearer the real one than the gap without."], "caution": "Some of these results are doubtful; see the notes after them.", "structure": {"cell": {"a": 5.882, "c": 7.652}, "sites": [["Na", "4d", 0, 0.5, 0.25], ["Tl", "2a", 0, 0, 0], ["Ta", "2b", 0, 0, 0.5], ["O", "8i", 0.1832, 0.1832, 0.3611]], "relaxed_in": "r²SCAN", "starting_structure": "a calculated one from the Alexandria database"}, "values": {"refractive_index_at_long_wavelengths": 1.91, "electronic_permittivity": 3.63, "refractive_index_at_589_nm": 1.96, "refractive_index_at_589_nm_by_polarisation": {"across c": 1.96, "along c": 1.95}, "birefringence_at_long_wavelengths": 0.008, "birefringence_at_589_nm": 0.013, "abbe_number": 25, "onset_of_direct_absorption_at_1_per_μm_eV": 4.71, "onset_above_band_gap_eV": 0.07, "onset_of_direct_absorption_at_10_per_μm_eV": 4.8, "direct_absorption_at_589_nm_per_μm": 0, "efficiency_of_an_ideal_solar_cell_0.5_μm_thick_by_direct_absorption_percent": 0.0}, "ground_state": {"method": "r²SCAN", "program": "dft", "energy_above_hull_meV_per_atom": 83, "magnetic_order": "none"}, "notes_on_the_results": {"notes": ["Every transition is moved up by 0.69 eV, which makes the least direct gap 4.71 eV, as in HSE06. The band gap in HSE06 is 4.64 eV, and without phonons nothing is absorbed between the two.", "The transition across r²SCAN's least direct gap, at the zone-boundary point k = (0.5, 0, 0.5), is allowed: its Kane energy 2|p|²/m is 2.61 eV, as a mean over polarisations.", "Up to 12 eV, the mean ε₂, smoothed by 0.1 eV, has peaks of 3.3 at 5.3 eV, 3.4 at 6.4 eV, 6.4 at 7.9 eV and 4.5 at 9.9 eV.", "Spin–orbit coupling, which is left out, narrows the least direct gap by 0.21 eV, and may move the onsets by as much."]}, "run_times": {"this_property": ["HSE06 single point with band energies (8 atoms, 75 k-points, bands at 3 k-points): 16 s on 16 vCPUs (Intel Xeon).", "r²SCAN single point with independent-particle optics (8 atoms, 5×5×5 k-mesh, 67 bands, k·p interpolation between the k-points): 31 s on 4 vCPUs (Intel Xeon).", "r²SCAN single point with independent-particle optics (8 atoms, 5×5×5 k-mesh, 1 k-point for the optics, 21 empty bands): 13 s on 4 vCPUs (Intel Xeon).", "Together these used 7.2 vCPU-minutes."]}}